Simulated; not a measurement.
{"formula": "Cs3K2AgSb2", "space_group": "R-3m", "property": "band gap", "method": {"name": "HSE06, without phonons or spin–orbit coupling, but for the values that name the coupling", "program": "dft", "known_error": "In our tests on 80 compounds of Cu or Ag, HSE06 missed the measured gap by 0.35 eV on average, and was usually too narrow."}, "notes": ["The change that spin–orbit coupling makes to the gap is from HSE06 made self-consistent with it.", "Coordinates of k are in the reciprocal axes of the conventional cell."], "structure": {"cell": {"a": 6.195, "c": 29.209}, "sites": [["Cs", "3a", 0, 0, 0], ["Cs", "6c", 0, 0, 0.1374], ["K", "6c", 0, 0, 0.2852], ["Ag", "3b", 0, 0, 0.5], ["Sb", "6c", 0, 0, 0.4082]], "relaxed_in": "r²SCAN+rVV10", "starting_structure": "a calculated one from the Open Quantum Materials Database"}, "values": {"band_gap_eV": 1.76, "gap_type": "indirect", "valence_top_at": "zone-boundary point k = (0, 0, 1.5)", "conduction_bottom_at": "Γ", "least_direct_gap_eV": 2.12, "least_direct_gap_at": "Γ", "band_gap_with_spin_orbit_eV": 1.59, "least_direct_gap_with_spin_orbit_eV": 1.95}, "ground_state": {"method": "r²SCAN+rVV10", "program": "dft", "energy_above_hull_meV_per_atom": 0, "band_gap_eV": 1.62, "band_gap_with_spin_orbit_eV": 1.47, "magnetic_order": "none"}, "run_times": {"this_property": ["HSE06 single point with band energies, 2 runs (8 atoms): 12 s (16 k-points, bands at 1 k-point) and 25 s (32 k-points, bands at 2 k-points) on 16 vCPUs (Intel Xeon).", "HSE06+SOC single point with band energies (8 atoms, 16 k-points, bands at 1 k-point): 88 s on 16 vCPUs (Intel Xeon).", "Together these used 33 vCPU-minutes."]}}